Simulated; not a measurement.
{"material": "amorphous Si₈₇B₁₃ oxynitride with 79% N", "family": "silicate glasses and oxynitrides", "design": {"base": "Si", "second": "B", "second_percent": 13, "third": null, "third_percent": 0, "fourth": null, "fourth_percent": 0, "nitrogen": 79}, "nominal_atomic_percent": {"B": 5.45, "N": 45.91, "O": 12.2, "Si": 36.45}, "method": "The learned potential PET-MAD-S 1.6 cooled 6 melts of about 99 atoms (starting temperature 4000 to 4300 K) at 110 to 120 K/ps, with its pressure corrected to DFT's, to 45% of their starting temperature, and then to 300 K in a few ps. r²SCAN+rVV10 then relaxed each glass's atoms and volume at 0 K. Springs kept the hot anions from pairing. So fast a quench leaves more disorder than a real glass has, and the composition may really crystallise or unmix. VASP then calculated the cells in r²SCAN+rVV10 at one k-point, without spin. A cell counts as relaxed if no force is over 0.15 eV/Å. A learned potential proposes how the ions follow a strain or a field, and directions in which it slides are pinned. That can leave one cell's modulus a fifth too high. The moduli are Voigt's averages, an upper bound. Neighbours are counted within 1.32 times the cation's usual distance to its three nearest anions, and their means are over the cations. The mean bond length averages each kind of bond's median. The formation energy is from the elements' crystals and molecules, whose runs had their own cutoff and k-meshes, with no correction. The electrons' responses are plain r²SCAN's. The spectrum is of independent electrons on a finer mesh, with the empty bands raised by HSE06's shift. Tauc's line is fitted where α is 30,000 to 200,000 per cm, and no gap is given where it ends well below the cells' lowest transitions. The index is at 633 nm, from ε∞ in a finite field, with that spectrum's dispersion.", "check_against_measurements": {"summary": "Against measurements on dense films and bulk glasses of oxides and oxynitrides, this method's mean error, and its root-mean-square error in a change, were: density 1% low and 5% (45 cases); Young's modulus 18% low and 21% (29 cases); index 1% high and 3% (34 cases); dielectric constant κ 3% low and 37% (76 cases); Tauc gap 13% low and 23% (31 cases, and 1 with no value). Over amorphous materials of all sorts, they were 1% high and 2% for 50 bond lengths, and 1% high and 13% for 53 coordination numbers. No formation energy or thermal conductivity was compared.", "properties": {"density": {"bar": "met", "least_change_taken_as_resolved": "12%"}, "Young's modulus": {"bar": "missed, with an error in a change of 21% (23% among films), against a bar of 11% and 64% for predicting no change", "least_change_taken_as_resolved": "26%"}, "refractive index": {"bar": "missed, with an error in a change of 4.1% among films, against a bar of 3.5% and 19% for predicting no change", "least_change_taken_as_resolved": "7%"}, "dielectric constant κ": {"bar": "missed, with an error in a change of 37% (45% among films), against a bar of 15% and 90% for predicting no change", "least_change_taken_as_resolved": "57%"}, "Tauc gap": {"bar": "missed, with an error in a change of 23%, against a bar of 9% and 39% for predicting no change", "least_change_taken_as_resolved": "26%"}, "mean bond length": {"bar": "missed, with an error in a change of 2.7% among films, against a bar of 2% and 22% for predicting no change", "least_change_taken_as_resolved": "4%"}, "mean coordination number": {"bar": "missed, with an error in a change of 13% (15% among films), against a bar of 10% and 69% for predicting no change", "least_change_taken_as_resolved": "17%"}}}, "density_g_per_cm3": {"mean": 2.915, "standard_error": 0.033, "cells": 6}, "youngs_modulus_gpa": {"mean": 227.603, "standard_error": 9.233, "cells": 6}, "refractive_index": {"mean": 1.943, "standard_error": 0.007, "cells": 4}, "static_dielectric_constant": {"mean": 7.622, "standard_error": 0.144, "cells": 4}, "tauc_gap_ev": {"mean": 4.627, "standard_error": 0.087, "cells": 4}, "mean_coordination": {"mean": 3.911, "standard_error": 0.008, "cells": 6}, "mean_bond_length_angstrom": {"mean": 1.697, "standard_error": 0.001, "cells": 6}, "formation_energy_ev_per_atom": {"mean": -1.369, "standard_error": 0.012, "cells": 6}, "reuss_lower_bound_on_youngs_modulus_gpa": 222.028, "neighbours": {"B": {"N": {"number": 2.812, "median_distance_angstrom": 1.46}, "O": {"number": 0.312, "median_distance_angstrom": 1.384}}, "N": {"B": {"number": 0.331, "median_distance_angstrom": 1.46}, "Si": {"number": 2.695, "median_distance_angstrom": 1.743}}, "O": {"B": {"number": 0.139, "median_distance_angstrom": 1.384}, "Si": {"number": 1.903, "median_distance_angstrom": 1.63}}, "Si": {"N": {"number": 3.394, "median_distance_angstrom": 1.743}, "O": {"number": 0.634, "median_distance_angstrom": 1.63}}}, "spectrum": {"note": "Near and below the gap it includes the defect states that so fast a quench leaves.", "photon_energy_ev": [3.6, 4.1, 4.6, 5.1, 5.6, 6.1, 6.6, 7.1, 7.6], "epsilon_2": [0.001, 0.019, 0.082, 0.136, 0.363, 0.704, 1.137, 1.672, 2.231]}, "notes_on_the_results": {"remarks": ["HSE06's highest filled and lowest empty levels at Γ, which may be a defect's, lie 4.55, 3.67, 4.77, 3.77 eV apart in the cells. It puts the six levels on each side of the gap 0.93 eV further apart, on average, than r²SCAN does.", "Tauc's line is fitted to the cells' mean r²SCAN spectrum of independent electrons, raised by that much, where α is 30,000 to 200,000 cm⁻¹. α first reaches 10,000 cm⁻¹ at 4.85 eV and 100,000 cm⁻¹ at 6.15 eV.", "The cells' own indices are 1.946, 1.962, 1.929, 1.937, and those cells' mean density is 2.928 g/cm³."]}, "run_times": ["melt and quench on the learned potential PET-MAD-S 1.6 (with VASP's single points, to correct its pressure), 6 runs (98 to 100 atoms): 4,771 to 10,368 s each on 4 vCPUs (AMD EPYC, Intel Xeon).", "r²SCAN+rVV10 relaxation in VASP, 6 runs (98 to 100 atoms): 170 to 352 s each on 16 vCPUs (AMD EPYC, Intel Xeon).", "r²SCAN response to a field in VASP, 4 runs (98 to 100 atoms): 615 to 1,773 s each on 16 vCPUs (AMD EPYC, Intel Xeon).", "r²SCAN+rVV10 force constants in VASP, 4 runs (98 to 100 atoms): 421 to 638 s each on 16 vCPUs (AMD EPYC, Intel Xeon).", "r²SCAN+rVV10 elastic constants in VASP, 6 runs (98 to 100 atoms): 502 to 1,326 s each on 16 vCPUs (AMD EPYC, Intel Xeon).", "HSE06 levels in VASP, 4 runs (98 to 100 atoms): 105 to 160 s each on 16 vCPUs (AMD EPYC).", "r²SCAN optical spectrum in VASP, 4 runs (98 to 100 atoms): 342 to 842 s each on 16 vCPUs (AMD EPYC, Intel Xeon)."]}